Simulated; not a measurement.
{"formula": "Ca(SCN)2·4H2O", "space_group": "P3_221", "property": "second-order optical susceptibility", "method": {"name": "r²SCAN perturbation theory to third order, for the electrons at low frequency with the ions held, on the structure from r²SCAN+rVV10", "program": "The DFT code, with our own scripts for the figures over directions", "known_error": "In our tests on 17 crystals with gaps over 1.5 eV in r²SCAN, a main entry was typically 15% from the one measured with infrared light and at worst 3 times it, in NaNO₂, and small entries were far rougher."}, "notes": ["The response has local fields but no excitons, and keeps r²SCAN's own gap, which is about 4.9 eV on its k-mesh, though a mesh can miss the band edges.", "d is half of χ⁽²⁾, in Voigt's notation with x along a and z along c. Symmetry, and Kleinman's at low frequency, gives the entries that aren't listed, and all change sign in the inverted crystal.", "A powder's d is Kurtz and Perry's root mean square over orientations, which ignores phase matching. The largest d is a size, without its sign.", "Miller's ratio is the powder's d over the cube of the mean linear susceptibility.", "The remaining notes are on the crystal's structure and ground state.", "The gap in r²SCAN+rVV10 is typically 20 to 30% too narrow, by our tests."], "structure": {"cell": {"a": 7.843, "c": 12.481}, "sites": [["Ca", "3a", 0.0017, 0, "2/3"], ["C", "6c", 0.2216, 0.7418, 0.782], ["O", "6c", 0.0154, 0.8167, 0.493], ["O", "6c", 0.0203, 0.3152, 0.6772], ["N", "6c", 0.1358, 0.7986, 0.7303], ["H", "6c", 0.0785, 0.423, 0.9622], ["H", "6c", 0.1002, 0.7917, 0.1552], ["H", "6c", 0.1159, 0.4331, 0.639], ["H", "6c", 0.1244, 0.7898, 0.4965], ["S", "6c", 0.3249, 0.66, 0.1915]], "relaxed_in": "r²SCAN+rVV10", "starting_structure": "a measured one from the Crystallography Open Database"}, "values": {"powder_d_pm_per_V": 0.19, "largest_d_with_pump_and_harmonic_polarised_alike_pm_per_V": 0.28, "light_polarised_for_that_d": "along a", "d_pm_per_V": {"d11": 0.28}, "refractive_indices_for_light_polarised": {"across c": 1.638, "along c": 1.633}, "miller_ratio_pm_per_V": 0.041}, "ground_state": {"method": "r²SCAN+rVV10", "program": "dft", "energy_above_hull_meV_per_atom": 120, "magnetic_order": "none"}, "notes_on_the_results": {"notes": ["The CN groups and groups that contain hydrogen are held in one orientation here. In a real crystal such groups often turn or are disordered, which can average their share of the effect away."]}, "run_times": {"this_property": ["r²SCAN DFPT Raman tensors and χ⁽²⁾ with their ground state (57 atoms, 2×2×2 k-mesh, 18-point k-mesh for the density and further k-points of its own for the field's response): 3.5 min on 16 vCPUs (Intel Xeon)."]}}